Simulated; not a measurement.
{"formula": "ScHf2ZrP4", "space_group": "P2/m", "property": "orbital make-up of the electronic states", "method": {"name": "r²SCAN, with Löwdin's projections of the states", "program": "our DFT code", "known_error": "In our tests on 61 crystals, our DFT code and VASP agreed within 0.05 eV on a centre and 1 point on a share nine times in ten, but another choice of orbitals often changes a share by 10 to 60% of itself, and typically moves a centre by 0.1 eV, or by 0.3 for an early metal's d and 0.7 for a metal's p."}, "notes": ["Our DFT code projects the states on free atoms' orbitals, made orthogonal by Löwdin's method, and our own script averages over energy, so counts and shares are approximate.", "A shell's centre is the mean energy of the middle 80% of its filled states, over all its element's atoms, and its marks are the means around their 10% and 90% points. Its count includes its share of the bonds, so a formally empty shell has one too.", "Energies are from the Fermi level, and states are counted down to −17 eV. A shell may have gaps between its marks, so its centre is a mean and needn't be a level. Weight in a distant band can pull a mark far out, and the centre too.", "Densities of states are of both spins, and are converged to about 5%, except beside narrow peaks and in dips. Those at the Fermi level are averaged over about 0.1 eV, so beside a steep edge they take in its tail.", "The rest of the states lies in shells that aren't named, such as most elements' outer s, or in no orbital, as between the atoms. Most metals' empty p shells aren't projected on, so their neighbours' counts and shares take in part of that weight.", "The d shell of Sc is wide enough to take in part of the neighbours' states, so its weight in the filled states and at the Fermi level can be too high.", "These states are calculated without spin–orbit coupling, which would split Hf 5d."], "structure": {"cell": {"a": 6.443, "b": 3.716, "c": 6.444, "beta": 109.38}, "sites": [["Sc", "1a", 0, 0, 0], ["Hf", "1e", 0.5, 0.5, 0], ["Hf", "1g", 0.5, 0, 0.5], ["Zr", "1f", 0, 0.5, 0.5], ["P", "2m", 0.2536, 0, 0.7523], ["P", "2n", 0.253, 0.5, 0.2499]], "relaxed_in": "r²SCAN", "starting_structure": "a calculated one from the Alexandria database"}, "values": {"filled_shells": {"Sc 3d": {"electrons_per_atom": 1.9, "centre_eV": -3.38, "lower_mark_eV": null, "upper_mark_eV": -0.6}, "Hf 5d": {"electrons_per_atom": 3.1, "centre_eV": null, "lower_mark_eV": null, "upper_mark_eV": -0.7}, "Zr 4d": {"electrons_per_atom": 3.1, "centre_eV": -3.64, "lower_mark_eV": null, "upper_mark_eV": -0.5}, "P 3p": {"electrons_per_atom": 3.9, "centre_eV": -4.15, "lower_mark_eV": -5.9, "upper_mark_eV": -2.4}}, "states_at_the_fermi_level_per_eV_per_atom": 0.38, "mean_states_per_eV_per_atom_in_ranges_from_the_fermi_level": {"−1.5 to 0 eV": 0.24, "−0.3 to 0 eV": 0.34, "0 to 0.3 eV": 0.4, "0 to 1.5 eV": 0.58}, "shares_at_the_fermi_level_percent": {"Hf 5d": 39, "Zr 4d": 25, "P 3p": 14, "Sc 3d": 14, "the rest": 8}, "states_at_the_fermi_level_per_eV_per_atom_of_its_element": {"Sc 3d": 0.42, "Hf 5d": 0.59, "Zr 4d": 0.76, "P 3p": 0.11}}, "ground_state": {"method": "r²SCAN", "program": "our DFT code", "energy_above_hull_meV_per_atom": 31, "magnetic_order": "none"}, "notes_on_the_results": {"notes": ["Part of Hf 5d lies far down, among the s bands, which pull its lower mark down to −9.8 eV, and can pull its centre too, which comes out at −4.10 eV, so neither is given as a value.", "Part of Sc 3d lies far down, among the s bands, which pull its lower mark down to −8.4 eV, so that isn't given as a value.", "Part of Zr 4d lies far down, among the s bands, which pull its lower mark down to −8.7 eV, so that isn't given as a value.", "Within 1.5 eV of the Fermi level the density of states, per eV and atom and averaged over about 0.1 eV, is highest (0.82) at the upper end of that range. Within 1.5 eV of the Fermi level it is lowest (0.12) at the lower end of that range."]}, "run_times": {"this_property": ["Our DFT code, r²SCAN single point with density of states (8 atoms, 360 k-points, 2,178-point k-mesh for the density of states): 36 s on 16 vCPUs (AMD EPYC)."]}}